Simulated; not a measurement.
{"formula": "NiCo3Cr8S16", "space_group": "Pmm2", "property": "electric field gradients and quadrupole couplings", "method": {"name": "r²SCAN", "program": "our DFT code", "known_error": "In our tests on 74 crystals, none a known magnet or with a U, 83 quadrupole couplings lay typically 10% from the measured ones, but small ones can be far off, and in four salts with nearly degenerate d orbitals Fe's Mössbauer splittings were mostly 1.6 to 3 times too large."}, "notes": ["The gradients are for atoms at rest. Vzz is the tensor's principal value of largest size. A coupling is the size of eQVzz/h, for the isotope's tabulated quadrupole moment Q (Stone, IAEA, INDC(NDS)-0833, 2021). A site's number counts its element's sites in the structure's order.", "The gradient at Ni is less sure than the known error says. In our repeats of gradients over 0.3 × 10²¹ V/m² that passed our other checks, our DFT code's and VASP's sizes differed by over a quarter at 17 of 48 sites of Ni and 12 of 44 of Ir, against 4% of all others.", "The gradients are those of the magnetic state, whose order, uneven filling of the orbitals or slight distortion can give a site a gradient or an asymmetry that the structure's symmetry forbids. Where it makes a site's atoms differ, the largest is given. An NQR line leaves out the hyperfine field of that order, which would split it.", "The remaining notes are on the crystal's structure and ground state.", "r²SCAN's large moments can open a gap in a chalcogenide or pnictide of Fe, Co or Ni that is really a metal, as FeSe is, though a real gap may also be over twice as wide.", "r²SCAN can choose the wrong magnetic order, or give one to a crystal that really has none."], "caution": "Some of these results are doubtful; see the notes after them.", "values": {"sites": {"Ni": {"Vzz_1e21_V_per_m2": 6.52, "asymmetry": 0.3, "isotope": "61Ni", "quadrupole_coupling_size_MHz": 25.5, "highest_NQR_line_MHz": 13.0}, "Co1": {"Vzz_1e21_V_per_m2": -0.31, "asymmetry": 0.8, "Vzz_axis": "along b", "isotope": "59Co", "quadrupole_coupling_size_MHz": 3.13, "highest_NQR_line_MHz": 0.625}, "Co2": {"Vzz_1e21_V_per_m2": -0.24, "asymmetry": 0.54, "Vzz_axis": "along a", "isotope": "59Co", "quadrupole_coupling_size_MHz": 2.46, "highest_NQR_line_MHz": 0.512}, "Co3": {"Vzz_1e21_V_per_m2": -0.45, "asymmetry": 0.38, "Vzz_axis": "along a", "isotope": "59Co", "quadrupole_coupling_size_MHz": 4.61, "highest_NQR_line_MHz": 0.973}, "Cr1": {"Vzz_1e21_V_per_m2": -0.68, "asymmetry": 0.2, "isotope": "53Cr", "quadrupole_coupling_size_MHz": 2.47, "highest_NQR_line_MHz": 1.25}, "Cr2": {"Vzz_1e21_V_per_m2": 0.58, "asymmetry": 1.0, "isotope": "53Cr", "quadrupole_coupling_size_MHz": 2.1, "highest_NQR_line_MHz": 1.21}, "Cr3": {"Vzz_1e21_V_per_m2": -0.78, "asymmetry": 0.61, "isotope": "53Cr", "quadrupole_coupling_size_MHz": 2.81, "highest_NQR_line_MHz": 1.49}, "Cr4": {"Vzz_1e21_V_per_m2": -0.79, "asymmetry": 0.82, "isotope": "53Cr", "quadrupole_coupling_size_MHz": 2.86, "highest_NQR_line_MHz": 1.58}, "S1": {"Vzz_1e21_V_per_m2": 1.89, "asymmetry": 0.12, "isotope": "33S", "quadrupole_coupling_size_MHz": 3.18, "highest_NQR_line_MHz": 1.59}, "S2": {"Vzz_1e21_V_per_m2": 3.58, "asymmetry": 0.04, "isotope": "33S", "quadrupole_coupling_size_MHz": 6.01, "highest_NQR_line_MHz": 3.01}, "S3": {"Vzz_1e21_V_per_m2": 1.97, "asymmetry": 0.16, "isotope": "33S", "quadrupole_coupling_size_MHz": 3.3, "highest_NQR_line_MHz": 1.66}, "S4": {"Vzz_1e21_V_per_m2": 1.97, "asymmetry": 0.17, "isotope": "33S", "quadrupole_coupling_size_MHz": 3.3, "highest_NQR_line_MHz": 1.66}, "S5": {"Vzz_1e21_V_per_m2": 1.84, "asymmetry": 0.41, "isotope": "33S", "quadrupole_coupling_size_MHz": 3.09, "highest_NQR_line_MHz": 1.59}, "S6": {"Vzz_1e21_V_per_m2": 2.02, "asymmetry": 0.09, "isotope": "33S", "quadrupole_coupling_size_MHz": 3.39, "highest_NQR_line_MHz": 1.7}, "S7": {"Vzz_1e21_V_per_m2": 2.12, "asymmetry": 0.11, "isotope": "33S", "quadrupole_coupling_size_MHz": 3.56, "highest_NQR_line_MHz": 1.79}, "S8": {"Vzz_1e21_V_per_m2": 2.14, "asymmetry": 0.12, "isotope": "33S", "quadrupole_coupling_size_MHz": 3.59, "highest_NQR_line_MHz": 1.8}}}, "structure": {"cell": {"a": 6.982, "b": 7.053, "c": 9.835}, "sites": [["Ni", "1a", 0, 0, 0], ["Co", "1b", 0, 0.5, 0.2574], ["Co", "1c", 0.5, 0, 0.7578], ["Co", "1d", 0.5, 0.5, 0.5054], ["Cr", "2e", 0.2493, 0, 0.3808], ["Cr", "2f", 0.2496, 0.5, 0.8819], ["Cr", "2g", 0, 0.2496, 0.6325], ["Cr", "2h", 0.5, 0.2493, 0.1306], ["S", "2e", 0.2332, 0, 0.625], ["S", "2e", 0.2639, 0, 0.1375], ["S", "2f", 0.233, 0.5, 0.6387], ["S", "2f", 0.2673, 0.5, 0.1251], ["S", "2g", 0, 0.2336, 0.3897], ["S", "2g", 0, 0.271, 0.879], ["S", "2h", 0.5, 0.2326, 0.374], ["S", "2h", 0.5, 0.2665, 0.8883]], "relaxed_in": "r²SCAN", "starting_structure": "a calculated one from the Materials Project"}, "ground_state": {"method": "r²SCAN", "program": "our DFT code", "energy_above_hull_meV_per_atom": null, "magnetic_order": "ferrimagnetic"}, "notes_on_the_results": {"notes": ["By Löwdin's projections, Co1's d orbitals hold 7.48 electrons, and dxy + dx²−y² − (dxz + dyz)/2 − dz² is −0.01, with z along the axis of Vzz; Co2's d orbitals hold 7.49 electrons, and dxy + dx²−y² − (dxz + dyz)/2 − dz² is −0.01, with z along the axis of Vzz; Co3's d orbitals hold 7.49 electrons, and dxy + dx²−y² − (dxz + dyz)/2 − dz² is −0.01, with z along the axis of Vzz. These counts move charge from anions to cations, so they compare only between sites with like neighbours, and to about 0.03 electron. A positive imbalance makes Vzz more positive, but uneven p orbitals, which aren't counted, often outweigh it.", "Where the asymmetry is near 1, Vzz's sign and axis say little.", "The remaining notes are on the crystal's structure and ground state.", "The crystal's relaxation began in space group P-4m2 with 28 atoms in the primitive cell, and didn't keep that symmetry.", "The d electrons can settle in several states here, and a plain start needn't reach the lowest. So after a first relaxation and search of the magnetic orders, our DFT code searched for it, on coarse settings and with no symmetry imposed. The r²SCAN structure and order were then found again, starting from that search's orbitals. A lower state may still exist, as in a larger cell. The crystal isn't compared with competing phases, since their orbitals weren't searched in that way."]}, "run_times": {"this_property": ["Our DFT code, r²SCAN single point with electric field gradients (28 atoms, 90 k-points, spin-polarised): 5.4 min on 4 vCPUs (Intel Xeon).", "Our DFT code, r²SCAN single point (28 atoms, 90 k-points, spin-polarised): 8.7 min on 4 vCPUs (Intel Xeon).", "Together these used 57 vCPU-minutes."]}}